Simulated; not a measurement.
{"material": "amorphous SiO₂/largely crystalline HfO₂ with an oxide layer of 75% Ga and 25% Pr", "family": "dipole layers between amorphous silica and largely crystalline hafnia", "design": {"dopant": "Ga", "codopant": "Pr", "share": 25}, "added_cations_1e14_per_cm2": {"Ga": 5.44, "Pr": 1.81}, "method": "Learned potentials made this structure. NEP89 quenched the two films, and PET-MAD relaxed them, and then, with every mass set to 25 u, melted the middle of the stack at 5000 K, held it at 3200 K for 4.5 ps, cooled it to 1400 K in 9 ps and then to 100 K, and relaxed it. r²SCAN in our DFT code at 500 eV (PAW, Γ point, dipole correction) then relaxed it for up to 12 steps, towards 0.12 eV/Å. Atoms tagged 0 stayed where the potentials put them, and those tagged 2 moved as one body. The undoped stacks' and crystalline oxides' values were calculated beforehand in our DFT code, with the same PAW files. A threshold shift is the vacuum step of a blank, which is the same stack with a layer of HfO₂, less this stack's. The learned potential is poor for open 4f shells, so it melted La in place of Pr, and only the DFT relaxation tells the two apart. There Pr is trivalent, with its 4f electrons held in the core, so their levels are left out of the gap.", "check_against_measurements": "This method missed its check: for six elements, differences between mean shifts were 0.32 V off, where 0.25 was allowed and predicting no change gives 0.44. That supports a large change's direction, and not its size. The other quantities are unchecked. No measured shift was compared for Ga. No measured shift was compared for Pr.", "limits": "There is no silicon channel, gate metal or fixed charge, and the layer was put at the interface by hand. The potentials have no explicit long-range electrostatics. PET-MAD's energies favour large dipoles more than r²SCAN's do, so it probably exaggerates differences between layers. The slab's free faces can set its gap. The melt's height is fixed by an assumed volume for each oxide, which the added thickness mostly repeats.", "note": "This is one small glass. Its step scatters from glass to glass by 0.6 to 1.2 V, depending on the layer, so only the mean of many is a prediction. A state's shares are as our DFT code divides it among the atoms, and another division would give other shares.", "caution": "Some of these results are doubtful; see the notes after them.", "zero_of_the_shifts": "The blank only adds HfO₂ to HfO₂, which should shift nothing, yet its vacuum step lies 0.26 ± 0.05 V from that of the stack with no layer, for an unknown cause. So the zero of these shifts is unsure by about that much, and those from the blank were mostly more negative than the measured ones. This layer's mean shift is negative from the blank and positive from the stack with no layer, so the calculation doesn't show which way it moves a threshold.", "threshold_shift_of_all_cells_V": {"mean": -0.034, "standard_error": 0.068, "cells": 127, "mean_from_the_stack_with_no_layer": 0.227}, "r2SCAN": {"vacuum_step_hafnia_less_silica_eV": -2.471, "slab_gap_eV": 2.821, "highest_filled_state_shares": {"Si": 0.01, "O": 0.94, "Hf": 0.01, "Ga": 0.03, "Pr": 0.02}, "lowest_empty_state_shares": {"Si": 0.0, "O": 0.38, "Hf": 0.61, "Ga": 0.0, "Pr": 0.0}, "threshold_shift_V": 0.605, "largest_force_left_eV_per_angstrom": 0.101, "dopants": {"Ga": {"effective_coordination_number": 4.02, "oxygen_bond_angstrom": 1.874, "share_of_its_oxygens_on_Si": 0.32, "share_of_its_oxygens_on_Hf": 0.47}, "Pr": {"effective_coordination_number": 4.24, "oxygen_bond_angstrom": 2.374, "share_of_its_oxygens_on_Si": 0.4, "share_of_its_oxygens_on_Hf": 0.3}}, "Si_O_Si_bridges": 43, "oxygens_on_one_Si": 10, "O_O_bonds": 0}, "structure_from_the_learned_potentials": {"cell_angstrom": [10.5, 10.5, 29.0], "elements": "Si O O O O Si O Si O O O O O O O O Si O O O O Si Si O Si Si Si Si O O O O O O O O O Si O O O Si Si O O O Si O Si Si Si Si O O Si O O O O O O O Si Si O O Si Si O Si O O O O O O O Hf O O O O O O Hf Hf Hf Hf Hf Hf Hf O O Hf Hf Hf Hf Hf Hf Hf Hf Hf Hf O O O O O Hf O O O Hf O O Hf O O O O O O O O O O O O O Hf O O Hf O O O O O Hf O O O O O Ga O O Ga Ga Pr O O O Pr Ga O O O Ga O O O Ga O", "tags": "00000110011001011111111110001000100000011011111001110100100101001111111022111212111212111222212111111221221221112122111222122212221122221112211211111111111111111111", "positions_angstrom": [[9.438, 1.567, 7.462], [3.667, 6.087, 7.622], [10.252, 8.343, 5.842], [7.912, 2.169, 7.615], [0.241, 3.894, 8.743], [0.653, 7.004, 11.687], [7.242, 0.432, 11.178], [0.986, 3.529, 7.37], [6.335, 0.138, 7.376], [6.865, 5.501, 11.54], [3.823, 9.384, 12.472], [3.45, 8.221, 9.145], [4.907, 9.695, 5.485], [1.197, 2.117, 10.964], [9.073, 8.654, 8.341], [2.553, 3.493, 12.951], [1.586, 2.302, 12.543], [5.935, 1.832, 9.272], [0.542, 5.517, 10.989], [4.786, 1.016, 13.856], [2.243, 7.307, 11.956], [6.276, 6.778, 10.764], [8.522, 0.09, 12.135], [8.259, 4.009, 13.19], [10.054, 4.906, 9.822], [6.342, 1.71, 7.732], [2.511, 9.424, 8.555], [1.383, 8.343, 6.045], [10.239, 7.075, 13.083], [2.467, 2.821, 7.492], [5.47, 8.047, 7.425], [5.261, 2.635, 6.916], [8.452, 0.949, 13.526], [9.355, 0.16, 6.681], [1.267, 4.969, 6.696], [10.402, 2.577, 6.606], [9.43, 6.233, 9.082], [3.481, 10.419, 5.896], [10.253, 1.352, 8.856], [1.693, 10.288, 9.69], [5.494, 6.382, 9.397], [2.72, 5.62, 6.375], [3.935, 0.461, 12.605], [8.87, 4.06, 10.562], [6.611, 2.937, 11.504], [5.067, 7.377, 11.644], [4.943, 0.352, 15.324], [7.583, 8.795, 6.096], [6.082, 9.27, 6.561], [6.122, 1.563, 10.838], [3.748, 7.776, 12.522], [9.07, 7.695, 9.641], [2.229, 6.995, 5.611], [9.902, 0.291, 11.252], [9.071, 9.065, 6.752], [2.196, 9.582, 5.326], [2.37, 0.872, 12.891], [1.453, 8.596, 7.651], [3.56, 4.339, 5.708], [7.578, 7.689, 10.324], [3.37, 10.364, 7.537], [10.328, 8.005, 10.66], [4.518, 7.212, 8.434], [3.714, 2.834, 6.395], [8.458, 9.028, 12.536], [0.339, 2.161, 13.575], [8.891, 7.932, 13.661], [7.686, 4.124, 11.686], [6.276, 9.935, 15.303], [0.511, 0.845, 10.187], [4.632, 1.117, 11.313], [3.457, 1.497, 5.466], [0.373, 9.86, 21.647], [3.878, 2.086, 21.855], [9.547, 0.781, 16.369], [1.338, 5.047, 15.014], [0.322, 8.863, 17.911], [7.376, 0.613, 23.236], [2.193, 2.482, 15.921], [7.372, 9.859, 21.649], [9.095, 3.347, 15.729], [5.656, 3.411, 20.019], [2.099, 3.725, 19.862], [5.624, 7.02, 23.667], [7.437, 4.75, 19.365], [3.876, 0.612, 23.235], [9.104, 2.043, 17.889], [7.424, 9.928, 19.394], [2.064, 7.762, 18.25], [2.124, 8.451, 22.132], [9.125, 3.204, 22.151], [9.123, 4.578, 23.621], [2.126, 1.763, 23.671], [9.245, 7.164, 18.129], [5.625, 8.45, 22.131], [0.194, 10.073, 19.521], [2.192, 2.551, 17.871], [5.604, 2.102, 18.206], [8.05, 9.938, 16.094], [4.057, 4.708, 19.59], [4.025, 10.07, 19.592], [7.374, 5.87, 23.246], [3.874, 5.87, 23.246], [5.767, 0.662, 19.656], [9.124, 7.019, 23.667], [5.623, 9.824, 23.598], [9.128, 8.676, 19.97], [2.122, 4.578, 23.62], [5.626, 3.202, 22.152], [3.855, 8.865, 18.059], [9.048, 5.944, 19.806], [8.997, 0.725, 19.532], [0.374, 5.869, 23.245], [5.768, 5.883, 19.381], [3.872, 4.61, 21.666], [0.375, 0.613, 23.235], [7.332, 0.741, 17.685], [3.453, 1.21, 18.697], [2.481, 7.195, 16.425], [0.373, 4.611, 21.665], [5.624, 4.578, 23.62], [7.375, 4.612, 21.665], [2.078, 9.103, 19.969], [0.375, 2.088, 21.856], [9.127, 9.823, 23.6], [2.123, 7.019, 23.665], [3.651, 9.868, 15.543], [3.875, 7.334, 21.85], [0.374, 7.333, 21.848], [9.125, 8.449, 22.132], [0.699, 6.37, 18.719], [7.331, 3.222, 17.99], [2.126, 3.202, 22.152], [9.126, 1.762, 23.673], [7.374, 7.333, 21.849], [7.376, 2.088, 21.857], [0.266, 3.722, 17.752], [0.716, 1.24, 18.468], [0.206, 4.676, 19.62], [5.627, 1.763, 23.674], [2.126, 9.825, 23.6], [3.392, 6.51, 19.107], [9.151, 3.374, 19.906], [3.87, 9.858, 21.647], [2.882, 3.892, 14.734], [5.055, 1.507, 16.422], [10.086, 6.453, 16.291], [3.97, 8.022, 15.643], [9.104, 2.615, 14.008], [1.105, 0.063, 15.048], [4.541, 4.466, 15.071], [5.698, 8.622, 19.874], [9.309, 8.89, 14.947], [6.438, 5.496, 15.297], [5.118, 7.378, 18.459], [7.819, 5.837, 17.632], [1.424, 8.562, 14.487], [7.727, 6.955, 14.108], [10.377, 4.602, 16.075], [5.349, 7.227, 16.638], [7.889, 8.719, 17.716], [4.026, 3.607, 17.948], [1.083, 6.932, 15.152], [4.051, 7.22, 14.003]]}, "structure_after_r2SCAN": {"cell_angstrom": [10.5, 10.5, 29.0], "elements": "Si O O O O Si O Si O O O O O O O O Si O O O O Si Si O Si Si Si Si O O O O O O O O O Si O O O Si Si O O O Si O Si Si Si Si O O Si O O O O O O O Si Si O O Si Si O Si O O O O O O O Hf O O O O O O Hf Hf Hf Hf Hf Hf Hf O O Hf Hf Hf Hf Hf Hf Hf Hf Hf Hf O O O O O Hf O O O Hf O O Hf O O O O O O O O O O O O O Hf O O Hf O O O O O Hf O O O O O Ga O O Ga Ga Pr O O O Pr Ga O O O Ga O O O Ga O", "tags": "00000110011001011111111110001000100000011011111001110100100101001111111022111212111212111222212111111221221221112122111222122212221122221112211211111111111111111111", "positions_angstrom": [[9.438, 1.567, 7.462], [3.667, 6.087, 7.622], [10.252, 8.343, 5.842], [7.912, 2.169, 7.615], [0.241, 3.894, 8.743], [0.767, 7.036, 11.562], [7.343, 0.517, 11.272], [0.986, 3.529, 7.37], [6.335, 0.138, 7.376], [6.934, 5.544, 11.523], [3.907, 9.438, 12.366], [3.45, 8.221, 9.145], [4.907, 9.695, 5.485], [1.323, 2.15, 10.879], [9.073, 8.654, 8.341], [2.811, 3.57, 12.714], [1.788, 2.396, 12.42], [6.032, 1.863, 9.278], [0.629, 5.538, 10.912], [5.045, 1.044, 13.694], [2.354, 7.347, 11.756], [6.341, 6.799, 10.715], [8.643, 0.128, 12.171], [8.308, 4.009, 13.208], [10.084, 4.92, 9.81], [6.342, 1.71, 7.732], [2.511, 9.424, 8.555], [1.383, 8.343, 6.045], [10.447, 7.107, 12.998], [2.467, 2.821, 7.492], [5.47, 8.047, 7.425], [5.261, 2.635, 6.916], [8.644, 0.952, 13.628], [9.355, 0.16, 6.681], [1.267, 4.969, 6.696], [10.402, 2.577, 6.606], [9.43, 6.233, 9.082], [3.481, 10.419, 5.896], [10.253, 1.352, 8.856], [1.715, 10.292, 9.69], [5.531, 6.381, 9.371], [2.72, 5.62, 6.375], [4.082, 0.497, 12.518], [8.942, 4.071, 10.612], [6.646, 2.994, 11.51], [5.17, 7.475, 11.564], [5.256, 0.394, 15.16], [7.583, 8.795, 6.096], [6.082, 9.27, 6.561], [6.212, 1.612, 10.835], [3.812, 7.836, 12.374], [9.104, 7.704, 9.624], [2.229, 6.995, 5.611], [9.998, 0.38, 11.293], [9.071, 9.065, 6.752], [2.196, 9.582, 5.326], [2.554, 0.978, 12.856], [1.453, 8.596, 7.651], [3.56, 4.339, 5.708], [7.629, 7.729, 10.318], [3.37, 10.364, 7.537], [10.394, 8.037, 10.589], [4.518, 7.212, 8.434], [3.714, 2.834, 6.395], [8.6, 9.065, 12.535], [0.558, 2.299, 13.479], [9.13, 7.948, 13.607], [7.728, 4.163, 11.696], [6.566, 9.95, 15.141], [0.57, 0.884, 10.163], [4.705, 1.148, 11.203], [3.457, 1.497, 5.466], [0.907, 10.077, 21.37], [4.411, 2.303, 21.578], [9.983, 0.995, 16.095], [1.8, 5.184, 14.75], [0.869, 9.119, 17.598], [7.91, 0.831, 22.958], [2.67, 2.607, 15.67], [7.906, 10.076, 21.371], [9.472, 3.568, 15.595], [6.164, 3.604, 19.761], [2.613, 3.932, 19.603], [6.158, 7.238, 23.389], [7.941, 4.952, 19.108], [4.409, 0.829, 22.957], [9.586, 2.253, 17.613], [7.942, 10.124, 19.111], [2.565, 7.956, 18.008], [2.658, 8.668, 21.854], [9.659, 3.421, 21.874], [9.657, 4.795, 23.343], [2.66, 1.981, 23.394], [9.723, 7.377, 17.807], [6.159, 8.668, 21.854], [0.712, 10.286, 19.229], [2.699, 2.753, 17.6], [6.086, 2.275, 17.954], [8.407, 10.202, 15.766], [4.558, 4.898, 19.318], [4.54, 10.257, 19.319], [7.908, 6.087, 22.968], [4.408, 6.088, 22.968], [6.274, 0.847, 19.392], [9.658, 7.236, 23.389], [6.157, 10.042, 23.321], [9.667, 8.89, 19.691], [2.656, 4.795, 23.343], [6.16, 3.419, 21.875], [4.406, 9.022, 17.808], [9.546, 6.149, 19.506], [9.506, 0.923, 19.241], [0.908, 6.087, 22.967], [6.266, 6.075, 19.143], [4.406, 4.827, 21.389], [0.909, 0.831, 22.957], [7.802, 0.971, 17.415], [3.922, 1.402, 18.486], [2.898, 7.331, 16.216], [0.907, 4.829, 21.388], [6.158, 4.796, 23.342], [7.909, 4.829, 21.388], [2.6, 9.313, 19.704], [0.909, 2.306, 21.578], [9.661, 10.04, 23.322], [2.657, 7.237, 23.387], [3.966, 9.913, 15.382], [4.409, 7.551, 21.572], [0.907, 7.55, 21.57], [9.659, 8.666, 21.854], [1.183, 6.625, 18.504], [7.78, 3.445, 17.706], [2.66, 3.42, 21.874], [9.659, 1.98, 23.396], [7.908, 7.55, 21.571], [7.91, 2.305, 21.58], [0.795, 3.935, 17.489], [1.209, 1.442, 18.157], [0.718, 4.902, 19.338], [6.161, 1.98, 23.396], [2.66, 10.042, 23.322], [3.884, 6.69, 18.867], [9.663, 3.587, 19.632], [4.404, 10.076, 21.369], [3.341, 4.021, 14.429], [5.454, 1.562, 16.236], [10.569, 6.588, 16.063], [4.427, 8.058, 15.411], [9.348, 2.686, 13.94], [1.51, 0.211, 14.982], [5.01, 4.508, 14.763], [6.236, 8.808, 19.622], [9.573, 8.896, 14.88], [6.992, 5.385, 15.277], [5.636, 7.553, 18.193], [8.276, 6.05, 17.387], [1.678, 8.716, 14.233], [7.99, 6.935, 14.013], [10.859, 4.758, 15.811], [5.785, 7.242, 16.38], [8.377, 8.957, 17.45], [4.541, 3.796, 17.673], [1.573, 7.067, 14.877], [4.029, 7.221, 13.84]]}, "notes_on_the_results": {"known_limit": "Where our DFT code holds a lanthanide's 4f shell in the core, it uses pslibrary's PAW files with an added f projector. That projector was set by agreement with VASP, so a repeat in VASP isn't wholly independent. "}, "run_times": ["melt and quench of 2 cells with the learned potential PET-MAD, 64 runs (164 atoms): 2,189 to 5,315 s each on 4 vCPUs (AMD EPYC, Intel Xeon).", "r²SCAN relaxation in our DFT code, 127 runs (164 atoms): 112 to 1,288 s each on 16 vCPUs (AMD EPYC, Intel Xeon).", "HSE06 single point in our DFT code, 4 runs (164 atoms): 423 to 804 s each on 16 vCPUs (AMD EPYC, Intel Xeon).", "r²SCAN relaxation in our DFT code (164 atoms): 599 s on 16 vCPUs (AMD EPYC)."]}